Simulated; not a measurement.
{"formula": "SrSc2F8", "space_group": "C2/m", "property": "point defect", "of": {"defect": "interstitial H"}, "method": {"name": "r²SCAN supercell at one k-point, searched from several starting structures in PBEsol, corrected for its size, and set against HSE06's band edges", "program": "VASP 6.6.1, with our DFT code for the band edges and the permittivity, and pydefect 0.10.1 for the correction", "known_error": "Hydrogen's levels were 0.07 eV from measured ones on average in eight semiconductors, though in wide gaps it came out deep where a shallow state is also seen; formation energies were 0.5 eV off for Schottky and Frenkel pairs, nearly all in halides, and a like calculation of neutral oxygen vacancies was 0.8 eV off."}, "notes": ["Charges from +1 to −1 were calculated, in a supercell of 66 atoms whose images lie 9.5 Å apart. There, at one mean-value k-point, away from Γ, VASP relaxed eleven defect structures with PBEsol, and then, with r²SCAN, the best at each charge that the defect held. A relaxation stops, often at its first step in the second functional, once it is predicted to gain under 4 meV more in the first or 8 meV in the second, and that gain is counted. One that runs out of steps may have up to 50 meV left. The size correction (after Kumagai and Oba) uses a static permittivity of 10.9 to 13.7 by axis.", "Only its likeliest places were calculated, so a lower one may have been missed. Only the nearest neighbours are listed, so longer bonds may be left out. HSE06 often makes so wide a gap too narrow, by a few tenths of an eV or, in the widest, by over 2 eV, so levels may lie further from one edge or both than is given, and one just inside the true gap may be missed. The edges' error also passes into the formation energies of charged states, and of those with a shallow or localised carrier.", "The remaining notes are on the crystal's structure and ground state.", "The gap of a halide in r²SCAN is typically 25 to 35% too narrow, by our tests."], "caution": "Some of these results are doubtful; see the notes after them.", "values": {"host_band_gap_eV": 8.1, "stable_charges": [1, -1], "further_charges_may_be_stable": true, "transition_levels": [{"charges": "+1/-1", "above_valence_band_eV": 6.38, "below_conduction_band_eV": 1.73}], "formation_energy_with_fermi_level_at_valence_band_top_eV": {"+1": -3.68, "-1": 9.07}, "formation_energy_with_fermi_level_in_mid_gap_eV": 0.37, "growth_for_these_energies": {"favours_the_defect": "most", "chemical_potentials_from_elements_at_0_K_eV": {"H": -0.71}, "in_equilibrium_with": ["H₂ gas at 1000 K and 1 bar"]}}, "structure": {"cell": {"a": 6.547, "b": 9.784, "c": 4.026, "beta": 100.07}, "sites": [["Sr", "2a", 0, 0, 0], ["Sc", "4h", 0, 0.3237, 0.5], ["F", "4g", 0, 0.2593, 0], ["F", "4i", 0.3928, 0, 0.2216], ["F", "8j", 0.1894, 0.1388, 0.5674]], "relaxed_in": "r²SCAN", "starting_structure": "a calculated one from the Alexandria database"}, "ground_state": {"method": "r²SCAN", "program": "our DFT code", "energy_above_hull_meV_per_atom": 13, "magnetic_order": "none"}, "notes_on_the_results": {"notes": ["Aligned by the mean electrostatic potential, HSE06's valence-band top lies 1.06 eV below r²SCAN's, and its conduction-band bottom 0.77 eV above r²SCAN's, whose gap is 6.28 eV with the supercell's settings. Unless it is said below, a deep level stays put while those edges move, so its depth changes by that edge's shift.", "The level (+1/−1) takes more than one electron at once, but there the charge 0 lies 0.08 eV higher with its electron self-trapped (and its self-interaction taken out), so near that a negative U isn't shown.", "At a charge of +1, it has 2 F at 1.12 Å. At a charge of −1, it has 1 Sc at 1.73 Å.", "The following capture's numbers are only for information, and aren't settled, since one of its two states is never stable. At a charge of 0 the defect can capture a hole from the valence-band top, which frees 6.46 eV. The atoms then move, by 2.2 amu^½ Å in mass-weighted distance, and give 1.49 eV to phonons, so the emission peaks at 4.97 eV. Of that relaxation, 0.60 eV is the correction for the cell's size, mostly for the ions' polarisation beyond it. The motion and its forces are only those within the cell. By the forces that set off that motion, the phonons' mean energy is 67 meV, and so the Huang–Rhys factor is 22. That makes the band 0.74 eV wide at half its height in the cold, and 0.80 eV at 300 K. The two states' parabolas cross 4.2 eV up, which is the classical barrier to capture without light. Any error in HSE06's gap passes into these energies. This capture is at the level (+1/0), 6.46 eV above the valence-band top and 1.65 eV below the conduction-band bottom. That isn't among the levels above, since the state at a charge of 0 misses being stable by 0.08 eV where it comes nearest. In that state the electron traps itself. 94% of its orbital is on one Sc. The Sc's 8 bonds to F, of 2.07 to 2.28 Å, lengthen by between 0.04 and 0.13 Å.", "With the Fermi level at the valence-band top, the formation energy is 2.77 eV at a charge of 0. By these runs that charge is never stable.", "H₂ is taken as no richer than at 1000 K and 1 bar, and all else is at 0 K. Steam and hydrogen's other gaseous compounds are counted only as solids at 0 K, so in a crystal that hydrogen reduces easily the true formation energy is higher. With the Fermi level less than 3.68 eV above the valence-band top its energy is below zero, so it would form until it had pushed the Fermi level back."]}, "run_times": {"this_property": ["Our DFT code, r²SCAN single point (11 atoms, 80 k-points): 13 s on 4 vCPUs (Intel Xeon).", "Our DFT code, HSE06 single point with band energies (11 atoms, 45 k-points, bands at 3 k-points): 24 s on 16 vCPUs (AMD EPYC).", "Our DFT code, r²SCAN single point with band energies (11 atoms, 175 k-points, bands at 4 k-points): 20 s on 4 vCPUs (Intel Xeon).", "Our DFT code, r²SCAN DFPT Γ-point phonons, permittivity and Born charges with their ground state (11 atoms, 80 k-points, further k-points of its own for the field's response): 18 s on 16 vCPUs (AMD EPYC).", "pydefect, finite-size charge corrections, 16 runs: 2 to 3 s each on 4 vCPUs, summing to 37 s.", "Its runs, timed or not, include those on the perfect crystal, and any on an element, but not those behind its hull of competing phases."]}}